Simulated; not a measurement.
{"formula": "Ba2CaTeO6", "space_group": "Fm-3m", "property": "Seebeck coefficient against doping and temperature", "of": {"carriers": "electrons"}, "method": {"name": "Boltzmann equation at a constant relaxation time, on HSE06's bands with spin–orbit coupling, as our own script fitted them to its levels and r²SCAN's", "program": "The DFT code and BoltzTraP2 26.3.1", "known_error": "In our only tests with gaps over 1 eV in r²SCAN, on three oxides and TiCoSb, whose gaps reach 2.2 eV, it fell short of all 14 measured coefficients, typically by a third."}, "notes": ["BoltzTraP2 interpolated the bands from 236 k-points that symmetry leaves distinct, and misses further points near the edges by about 1 meV.", "Each mass is that of one parabolic band with as many electrons and the same conductivity or Seebeck coefficient.", "While one sign of carrier conducts, the coefficient depends on how the relaxation time changes with energy, and not on its length. The second set of values has scattering in proportion to the density of states, which in doped crystals missed measurements by more, nearly always falling short, and sometimes had the wrong sign.", "The highest power factor is sought among the dopings of 10¹⁷ to 10²¹ per cm³ that give the coefficient the carriers' own sign, and leave the Fermi level within 0.5 eV of the gap.", "Doping only moves the Fermi level in the static crystal's bands, which is crude at 10²¹ per cm³. Phonon drag and polarons are left out, and whether the crystal can be so doped or so heated isn't calculated.", "The remaining notes are on the crystal's structure and ground state.", "The gap in r²SCAN is typically 20 to 30% too narrow, by our tests."], "caution": "Some of these results are doubtful; see the notes after them.", "values": {"net_doping_per_cm3": [1e+18, 1e+19, 1e+20, 1e+21], "seebeck_coefficient_microvolt_per_K": {"300 K": [-390, -201, -63, null], "600 K": [-481, -286, -116, null], "900 K": [-536, -340, -159, null]}, "seebeck_coefficient_with_scattering_by_density_of_states_microvolt_per_K": {"300 K": [-340, -157, -36, null], "600 K": [-429, -236, -74, null], "900 K": [-480, -284, -106, null]}, "conductivity_over_relaxation_time_1e18_per_ohm_m_s": {"300 K": [0.061, 0.6, 5.6, null], "600 K": [0.058, 0.58, 5.4, null], "900 K": [0.055, 0.54, 5.1, null]}, "fermi_level_above_the_conduction_band_bottom_eV": {"300 K": [-0.05, 0.02, 0.16, null], "600 K": [-0.16, -0.03, 0.15, null], "900 K": [-0.29, -0.11, 0.12, null]}, "conductivity_mass_in_electron_masses": {"300 K": [0.46, 0.47, 0.51, null], "600 K": [0.49, 0.49, 0.52, null], "900 K": [0.52, 0.52, 0.55, null]}, "seebeck_mass_in_electron_masses": {"300 K": [0.45, 0.45, 0.46, null], "600 K": [0.45, 0.46, 0.46, null], "900 K": [0.46, 0.47, 0.48, null]}, "highest_power_factor_over_relaxation_time_1e10_W_per_m_K2_s": {"300 K": 2.7, "600 K": 7.3, "900 K": 13}, "doping_at_that_power_factor_per_cm3": {"300 K": 2e+19, "600 K": 7e+19, "900 K": 1e+20}, "seebeck_coefficient_at_that_power_factor_microvolt_per_K": {"300 K": -137, "600 K": -137, "900 K": -139}, "gap_of_these_bands_eV": 5.22}, "structure": {"cell": {"a": 8.41}, "sites": [["Ba", "8c", 0.25, 0.25, 0.25], ["Ca", "4a", 0, 0, 0], ["Te", "4b", 0.5, 0.5, 0.5], ["O", "24e", 0.2705, 0, 0]], "relaxed_in": "r²SCAN", "starting_structure": "a calculated one from the Open Quantum Materials Database"}, "ground_state": {"method": "r²SCAN", "program": "dft", "energy_above_hull_meV_per_atom": 0, "magnetic_order": "none"}, "notes_on_the_results": {"notes": ["The bands are r²SCAN's, corrected by a fit to HSE06's own levels at 57 k-points. Near the edges the fit misses a point that is left out of it by about 1 meV, on average.", "The bands have a gap of 5.22 eV, against a gap of 4.18 eV in r²SCAN with spin–orbit coupling.", "Within 0.3 eV of their bottom, the conduction bands have minima at Γ (one valley).", "A null Seebeck coefficient at one doping is where the Fermi level would lie over 0.5 eV beyond the gap, which wasn't calculated.", "The remaining notes are on the crystal's structure and ground state.", "The crystal's relaxation began in space group C2/m with 10 atoms in the primitive cell, and ended within 0.03 Å of the higher symmetry of space group Fm-3m."]}, "run_times": {"this_property": ["r²SCAN+SOC single point with band energies, 6 runs (10 atoms, 4×4×4 k-mesh): from 10 s (bands at 10 k-points) to 50 s (bands at 155 k-points) on 16 vCPUs (Intel Xeon), summing to 1.9 min.", "Gaussian-process model of a hybrid's correction to the bands, 3 runs: 1 to 2 s each on 4 vCPUs (AMD EPYC), summing to 5 s.", "HSE06+SOC single point with band energies, 2 runs (10 atoms, 3×3×3 k-mesh, light settings): 87 s (bands at 20 k-points) and 2.6 min (bands at 27 k-points) on 16 vCPUs (Intel Xeon).", "BoltzTraP2, band interpolation and Boltzmann transport (10 atoms, 12 bands, 236 irreducible k-points): 10 s on 4 vCPUs (AMD EPYC).", "BoltzTraP2, band interpolation and search for valleys (10 atoms, 12 bands, 236 irreducible k-points): 5 s on 4 vCPUs (AMD EPYC).", "Together these used 98 vCPU-minutes."]}}